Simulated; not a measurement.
{"formula": "Ca2CeZrAs4", "space_group": "P2/m", "property": "refractive index and optical absorption", "method": {"name": "r²SCAN by independent particles, moved to HSE06's gap, without excitons, local fields, phonons or spin–orbit coupling", "program": "dft", "known_error": "In our tests on 54 crystals with direct gaps over 1.2 eV, it missed the refractive index measured below the gap by 3% on average, while Abbe numbers were about a quarter too high, and absorption near the edge was often only half the measured."}, "notes": ["r²SCAN misplaces the f levels of Ce, so the transitions from or to them are unreliable.", "The onsets share the error of HSE06's gap. In our three tests on gaps that end in an empty f level, HSE06 without spin–orbit coupling lay 0 to 1.1 eV above the measured optical gap.", "The remaining notes are on the crystal's structure and ground state.", "r²SCAN leaves the 4f electron of trivalent Ce at the Fermi level, which can make an insulator a metal. A partly filled 4f shell has several states in r²SCAN, and a calculation can end in one that is up to 0.1 eV per atom above the lowest."], "caution": "The crystal's structure or ground state is in some doubt; see the notes after the results.", "values": {"refractive_index_at_long_wavelengths": 4.34, "electronic_permittivity": 18.8, "refractive_index_at_589_nm": 3.09, "refractive_index_at_589_nm_by_polarisation": {"along a": 3.01, "along b": 3.14, "perpendicular to the ab plane": 3.21}, "birefringence_at_long_wavelengths": 0.672, "birefringence_at_589_nm": 0.197, "abbe_number": null, "onset_of_direct_absorption_at_1_per_μm_eV": 0.57, "onset_above_band_gap_eV": 0.26, "onset_of_direct_absorption_at_10_per_μm_eV": 1.03, "direct_absorption_at_589_nm_per_μm": 49, "efficiency_of_an_ideal_solar_cell_0.5_μm_thick_by_direct_absorption_percent": 4.7}, "structure": {"cell": {"a": 7.114, "b": 4.108, "c": 7.194, "beta": 109.05}, "sites": [["Ca", "1a", 0, 0, 0], ["Ca", "1e", 0.5, 0.5, 0], ["Ce", "1f", 0, 0.5, 0.5], ["Zr", "1g", 0.5, 0, 0.5], ["As", "2m", 0.2556, 0, 0.7316], ["As", "2n", 0.2674, 0.5, 0.2728]], "relaxed_in": "r²SCAN", "starting_structure": "a calculated one from the Alexandria database"}, "ground_state": {"method": "r²SCAN", "program": "dft", "energy_above_hull_meV_per_atom": 13, "magnetic_order": "none"}, "notes_on_the_results": {"notes": ["Every transition is moved up by 0.02 eV, which makes the least direct gap 0.30 eV, as in HSE06. That is also its band gap.", "The transition across r²SCAN's least direct gap, at Γ, is weak: its Kane energy 2|p|²/m is 0.36 eV, as a mean over polarisations. That is summed over the 2 transitions within about 0.03 eV of the lowest. The first transition at that point whose mean Kane energy is 1 eV or more lies 0.69 eV higher.", "Some polarisation reaches 1 per μm at 0.37 eV, and at 0.85 eV all of them do, a spread of 0.48 eV. The first polarisation lies along b and the last at 17° from c, 90° apart.", "Up to 7 eV, the mean ε₂, smoothed by 0.1 eV, has peaks of 22 at 1.4 eV and 10 at 5.1 eV.", "Light of 589 nm lies above the direct gap, so the index there is the real part of a complex one, which we haven't tested and which can change fast with the wavelength. The mean index doesn't rise from 656 nm to 486, where it is 3.30 and 2.27, so it has no Abbe number.", "Sunlight (AM1.5G) offers 68.9 mA/cm² above the band gap of 0.30 eV, of which a film 500 nm thick on a mirror, with no reflection at its front, absorbs 64.0. With only the radiative loss of a perfect absorber with that gap, a film's efficiency would be 4.7%.", "The remaining notes are on the crystal's structure and ground state.", "In r²SCAN, a gap as narrow as this crystal's is often half the real one, or less.", "Its Ce comes out tetravalent, with no moment, which is doubtful in a compound without N, O, F or Cl: in our tests Ce was trivalent in all 30 such compounds that had a gap and a measured structure, though most of their formulas ask for that. So the real crystal, if it exists, may have moments on Ce, and then a narrower gap or none, whatever the method's usual error."]}, "run_times": {"this_property": ["HSE06 single point with band energies, 2 runs (8 atoms, 80 k-points): 84 s (bands at 5 k-points) and 2.5 min (bands at 6 k-points) on 16 vCPUs.", "r²SCAN single point with independent-particle optics (8 atoms, 168 k-points, 84-point k-mesh for the optics, 116 bands, k·p interpolation between the k-points): 2.7 min on 4 vCPUs (Intel Xeon).", "r²SCAN single point with independent-particle optics (8 atoms, 168 k-points, 1 k-point for the optics, 38 empty bands): 66 s on 4 vCPUs (Intel Xeon).", "Together these used 77 vCPU-minutes."]}}